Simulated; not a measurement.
{"formula": "BaAgScS3", "space_group": "Pnma", "property": "point defect", "of": {"defect": "Ag on Ba's site"}, "method": {"name": "DD-RSH-CAM supercell at one k-point, with the atoms held where r²SCAN left them after a search in PBEsol, and corrected for its size", "program": "VASP 6.6.1, with our DFT code for the band gap and the permittivities, and pydefect 0.10.1 for the correction"}, "notes": ["Charges from +3 to −3 were calculated, in a supercell of 72 atoms whose images lie 10.1 Å apart. There, at one mean-value k-point, away from Γ, VASP relaxed 24 defect structures with PBEsol, and then, with r²SCAN, the best at each charge that the defect held. A relaxation stops, often at its first step in the second functional, once it is predicted to gain under 4 meV more in the first or 8 meV in the second, and that gain is counted. One that runs out of steps may have up to 50 meV left. The size correction (after Kumagai and Oba) uses a static permittivity of 13 to 20 by axis.", "VASP then ran DD-RSH-CAM on six of the defect's structures and on the perfect cell, with the atoms held. Those are the states that were stable in r²SCAN or might become so, with any other spin that lay lowest in PBEsol but that neither of the two could hold, and the hybrid hasn't tested any other charge. The valence-band top is the perfect cell's highest level, moved by r²SCAN's step from its k-point to the true top, and the gap of 2.3 eV is DD-RSH-CAM's by our DFT code. DD-RSH-CAM's share of exact exchange falls from 100% at short range to 16% at long range, which is the inverse of the crystal's electronic permittivity, and is half way between at 0.4 Å.", "The remaining notes are on the crystal's structure and ground state.", "r²SCAN puts Cu's and Ag's filled d levels too high, so such a compound's gap is typically 0.6 to 1.1 eV too narrow, and can close."], "caution": "Some of these results are doubtful; see the notes after them.", "structure": {"cell": {"a": 13.721, "b": 4.006, "c": 10.132}, "sites": [["Ag", "4c", 0.0047, 0.25, 0.0959], ["Ba", "4c", 0.2651, 0.25, 0.5464], ["Sc", "4c", 0.4837, 0.25, 0.838], ["S", "4c", 0.1073, 0.25, 0.8612], ["S", "4c", 0.136, 0.25, 0.2666], ["S", "4c", 0.4097, 0.25, 0.0684]], "relaxed_in": "r²SCAN", "starting_structure": "a calculated one from the Open Quantum Materials Database"}, "values": {"stable_charges": null, "transition_levels": null}, "ground_state": {"method": "r²SCAN", "program": "our DFT code", "energy_above_hull_meV_per_atom": 22, "magnetic_order": "none"}, "notes_on_the_results": {"notes": ["Its levels in DD-RSH-CAM aren't settled, since at a charge of +2 and 0 a carrier has a wide orbital, which in so small a cell gains up to 0.2 eV too much by exchange with itself.", "Counting from the valence-band top, the study from r²SCAN's energies, in HSE06's gap of 1.9 eV, has (0/−1) shallow, about 0.035 eV from the valence-band top by a hydrogen-like model.", "These further numbers aren't settled. By DD-RSH-CAM's own states, at +3, +2, +1, 0 and −1, (+2/0) lies 0.17 eV above the valence-band top, and (0/−1) lies 0.25 eV above the valence-band top. The energy of so spread a hole depends on the cell. At its one k-point, the perfect crystal's highest filled level lies 0.17 eV below the valence-band top, and the hole gains up to 0.24 eV by exchange with itself."], "on_the_method": {"known_error": "This sort of defect wasn't checked systematically, but donors' levels deeper than 0.1 eV were 0.4 eV from measured ones on average, and anion vacancies' 0.2 eV."}}, "run_times": {"this_property": ["Our DFT code, r²SCAN DFPT permittivity and Born charges with their ground state (24 atoms, 48 k-points, further k-points of its own for the field's response): 3.3 min on 16 vCPUs (Intel Xeon).", "Our DFT code, RPA@r²SCAN dielectric matrix at one q-point with its ground state (24 atoms, 2 k-points, 2,323 empty bands, 100 eV screening cutoff): 1.7 min on 16 vCPUs (AMD EPYC).", "Our DFT code, DD-RSH-CAM single point (24 atoms, 32 k-points): 5.9 min on 32 vCPUs (Intel Xeon).", "Our DFT code, r²SCAN single point (24 atoms, 20 k-points): 15 s on 4 vCPUs (Intel Xeon).", "Our DFT code, HSE06 single point (24 atoms, 32 k-points): 2.3 min on 32 vCPUs (Intel Xeon).", "Our DFT code, r²SCAN single point with band energies (24 atoms, 63 k-points, bands at 4 k-points): 12 s on 16 vCPUs (Intel Xeon).", "Our DFT code, r²SCAN DFPT Γ-point phonons, permittivity and Born charges with their ground state (24 atoms, 48 k-points, further k-points of its own for the field's response): 4.8 min on 16 vCPUs (Intel Xeon).", "pydefect, finite-size charge corrections, 31 runs: 1 to 4 s each on 4 vCPUs (AMD EPYC), summing to 65 s.", "Its runs, timed or not, include those on the perfect crystal, and the semilocal search for the defect's structures."]}}